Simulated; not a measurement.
{"formula": "Bi2CuF12", "space_group": "P-1", "property": "band gap and magnetic moments under pressure", "method": {"name": "r²SCAN+rVV10, from cells of slightly less and more volume with the shape and atoms relaxed, at 0 K", "program": "dft", "known_error": "In our tests of r²SCAN on nine mostly stiff crystals without moments, the gap's dE/d ln V was on average 1.0 eV from the measured one and its dE/dP 7 meV per GPa, though a soft crystal's error per GPa can be many times that, and those tests say nothing of a magnet's slopes."}, "notes": ["Its molecules, chains or layers are only weakly bound to one another, so the modulus, and any slope per GPa, is rough.", "The slopes leave out spin–orbit coupling, which can change them.", "The remaining notes are on the crystal's structure and ground state.", "Without a U, the gap in r²SCAN+rVV10 of a compound with moments on an open d shell can be several times too narrow.", "r²SCAN+rVV10 can choose the wrong magnetic order, or give one to a crystal that really has none."], "caution": "Some of these results are doubtful; see the notes after them.", "structure": {"cell": {"a": 4.984, "b": 5.402, "c": 8.594, "alpha": 75.24, "beta": 88.64, "gamma": 63.22}, "sites": [["Bi", "2i", 0.2174, 0.5189, 0.7236], ["Cu", "1a", 0, 0, 0], ["F", "2i", 0.1875, 0.2459, 0.9407], ["F", "2i", 0.183, 0.2491, 0.6174], ["F", "2i", 0.2208, 0.2427, 0.2804], ["F", "2i", 0.2576, 0.7512, 0.8755], ["F", "2i", 0.3017, 0.7588, 0.535], ["F", "2i", 0.3368, 0.7305, 0.2023]], "relaxed_in": "r²SCAN+rVV10", "starting_structure": "a guess, made by putting other elements into another crystal's structure, and relaxing or resizing it with learned potentials"}, "values": {"gap_slope_with_pressure_meV_per_GPa": -29.1, "gap_slope_with_log_volume_eV": 0.82, "least_direct_gap_slope_with_log_volume_eV": 0.84, "log_moment_slope_with_log_volume": -0.14, "hydrostatic_bulk_modulus_GPa": 28.3}, "ground_state": {"method": "r²SCAN+rVV10", "program": "dft", "energy_above_hull_meV_per_atom": 13, "band_gap_eV": 0.77, "band_gap_with_spin_orbit_eV": 0.77, "magnetic_order": "ferromagnetic", "kind_of_order_is_decided_in_this_method": false}, "notes_on_the_results": {"notes": ["With 2% less and more volume (steps of 0.02 in ln V), and the shape and atoms relaxed, in the same magnetic order, the pressure changes by +0.62 and −0.52 GPa, which is a bulk modulus of 28.3 GPa. Each 1% of volume changes a by 0.42%, b by 0.21% and c by 0.38%, and the angles too.", "The r²SCAN+rVV10 gap changes by −16 meV when squeezed and by +17 meV when stretched, so dE/d ln V is 0.82 eV and dE/dP is −29.1 meV per GPa.", "The least direct gap changes by −16 meV when squeezed and by +17 meV when stretched, so its dE/d ln V is 0.84 eV and its dE/dP is −29.7 meV per GPa.", "The integral of the spin density's size, which is 0.07 μB per atom, changes by +0.30% when squeezed and by −0.27% when stretched, so d ln m/d ln V is −0.14. The net moment doesn't change.", "A slope of under 1 eV in the volume is within the method's error, so even its sign is unsure.", "The remaining notes are on the crystal's structure and ground state.", "The magnetic order is undecided, since the lowest states are too close to rank with confidence."]}, "run_times": {"this_property": ["r²SCAN+rVV10 relaxation in a fixed cell, 11 runs (15 atoms, 224 k-points, spin-polarised): from 30 s (2 steps) to 94 s (6 steps) on 16 vCPUs (AMD EPYC), summing to 11 min.", "r²SCAN+rVV10 single point with band energies, 3 runs (15 atoms, 224 k-points, bands at 91 k-points, spin-polarised): 25 to 27 s each on 16 vCPUs (AMD EPYC), summing to 79 s.", "Together these used 3.3 vCPU-hours."]}}